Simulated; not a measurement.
{"formula": "Ti2VRh5", "space_group": "Pbam", "property": "plasma frequency and Fermi velocity", "method": {"name": "r²SCAN", "program": "The DFT code and BoltzTraP2 26.3.1", "known_error": "In our tests on 28 metals, its plasma frequencies missed the measured ones by 13% in the median and were mostly too high, most of all in the magnets Fe and FeSn, at 1.7 and 2.6 times the measured."}, "notes": ["BoltzTraP2 interpolated the bands from 1080 irreducible k-points. The sums over the Fermi surface are at 300 K, without spin–orbit coupling. The plasma frequency is Drude's, unscreened. All electrons are taken to have one mean free path λ, which isn't calculated. Correlations that make electrons heavier are left out."], "structure": {"cell": {"a": 5.346, "b": 10.404, "c": 4.05}, "sites": [["Ti", "4g", 0.1651, 0.356, 0], ["V", "2b", 0, 0, 0.5], ["Rh", "2d", 0, 0.5, 0.5], ["Rh", "4g", 0.1858, 0.1044, 0], ["Rh", "4h", 0.0926, 0.7658, 0.5]], "relaxed_in": "r²SCAN", "starting_structure": "a calculated one from the Alexandria database"}, "values": {"plasma_frequency_eV": 2.92, "rms_fermi_velocity_1e5_m_per_s": 2.97, "resistivity_times_mean_free_path_1e-16_ohm_m2": 18.5, "lowest_plasma_frequency_eV": 2.76, "highest_plasma_frequency_eV": 3.17, "resistivity_times_mean_free_path_along_best_axis_1e-16_ohm_m2": 16.2, "resistivity_times_mean_free_path_along_worst_axis_1e-16_ohm_m2": 20.9}, "ground_state": {"method": "r²SCAN", "program": "dft", "energy_above_hull_meV_per_atom": 0, "magnetic_order": "none"}, "notes_on_the_results": {"notes": ["The plasma frequency is 3.17 eV along b, 2.80 along c and 2.76 along a, with a root mean square of 2.92. On their own k-mesh, these sums have 0.52 states per eV and atom at the Fermi level.", "The resistivity times λ is 16.2 × 10⁻¹⁶ Ω m² along b, 19.1 along c and 20.9 along a, with a harmonic mean of 18.5."]}, "run_times": {"this_property": ["r²SCAN single point with band energies, 11 runs (16 atoms, 210 k-points): from 13 s (bands at 168 k-points) to 51 s (bands at 320 k-points) on 16 vCPUs, summing to 6.0 min.", "BoltzTraP2, band interpolation and Boltzmann transport, 4 runs (16 atoms, 11 bands): from 2 s (75 irreducible k-points) to 7 s (1,080 irreducible k-points) on 4 vCPUs (AMD EPYC), summing to 14 s.", "Together these used 96 vCPU-minutes."]}}